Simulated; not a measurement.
{"material": "amorphous Nb₅₈Ti₄₂ oxide", "family": "optical oxide films and glasses", "design": {"base": "Nb", "second": "Ti", "second_percent": 42, "third": null, "third_percent": 0, "fourth": null, "fourth_percent": 0}, "nominal_atomic_percent": {"Nb": 17.63, "O": 69.6, "Ti": 12.77}, "method": "One cell of this glass, which learned potentials quenched from the melt and DFT then relaxed. One cell's values scatter about the glass's. Springs kept the hot anions from pairing. So fast a quench leaves more disorder than a real glass has, and the composition may really crystallise or unmix. VASP then calculated the cells in r²SCAN+rVV10 at one k-point, without spin. A cell counts as relaxed if no force is over 0.15 eV/Å. A learned potential proposes how the ions follow a strain or a field, and directions in which it slides are pinned. That can leave one cell's modulus a fifth too high. The moduli are Voigt's averages, an upper bound. Neighbours are counted within 1.32 times the cation's usual distance to its three nearest anions, and their means are over the cations. The mean bond length averages each kind of bond's median. The formation energy is from the elements' crystals and molecules, whose runs had their own cutoff and k-meshes, with no correction. The electrons' responses are plain r²SCAN's. The spectrum is of independent electrons on a finer mesh, with the empty bands raised by HSE06's shift. Tauc's line is fitted where α is 30,000 to 200,000 per cm, and no gap is given where it ends well below the cells' lowest transitions. The index is at 633 nm, from ε∞ in a finite field, with that spectrum's dispersion.", "check_against_measurements": {"summary": "Against measurements on dense films and bulk glasses of oxides and oxynitrides, this method's mean error, and its root-mean-square error in a change, were: density 1% low and 5% (45 cases); Young's modulus 18% low and 21% (29 cases); index 1% high and 3% (34 cases); dielectric constant κ 3% low and 37% (76 cases); Tauc gap 13% low and 23% (31 cases, and 1 with no value). Over amorphous materials of all sorts, they were 1% high and 2% for 50 bond lengths, and 1% high and 13% for 53 coordination numbers. No formation energy or thermal conductivity was compared.", "properties": {"density": {"bar": "met", "least_change_taken_as_resolved": "12%"}, "Young's modulus": {"bar": "missed, with an error in a change of 21% (23% among films), against a bar of 11% and 64% for predicting no change", "least_change_taken_as_resolved": "26%"}, "refractive index": {"bar": "missed, with an error in a change of 4.1% among films, against a bar of 3.5% and 19% for predicting no change", "least_change_taken_as_resolved": "7%"}, "dielectric constant κ": {"bar": "missed, with an error in a change of 37% (45% among films), against a bar of 15% and 90% for predicting no change", "least_change_taken_as_resolved": "57%"}, "Tauc gap": {"bar": "missed, with an error in a change of 23%, against a bar of 9% and 39% for predicting no change", "least_change_taken_as_resolved": "26%"}, "mean bond length": {"bar": "missed, with an error in a change of 2.7% among films, against a bar of 2% and 22% for predicting no change", "least_change_taken_as_resolved": "4%"}, "mean coordination number": {"bar": "missed, with an error in a change of 13% (15% among films), against a bar of 10% and 69% for predicting no change", "least_change_taken_as_resolved": "17%"}}}, "atoms_in_the_cell": {"Nb": 18, "O": 71, "Ti": 13}, "density_g_per_cm3": 4.232, "youngs_modulus_gpa": 95.896, "mean_coordination": 5.613, "mean_bond_length_angstrom": 1.953, "formation_energy_ev_per_atom": -3.003, "static_dielectric_constant": 24.247, "refractive_index": 2.274, "tauc_gap_ev": 4.041, "bulk_modulus_gpa": 79.508, "shear_modulus_gpa": 36.912, "electronic_dielectric_constant": 4.879, "hse06_gap_between_levels_at_gamma_ev": 4.119, "failures": [], "structure_from_the_learned_potential": {"cubic_cell_side_angstrom": 11.019, "positions_angstrom": {"Nb": [[8.63, 0.356, 2.482], [7.369, 3.789, 9.014], [2.789, 8.351, 3.876], [8.168, 7.967, 1.699], [9.816, 6.439, 7.743], [1.194, 5.213, 2.521], [0.98, 10.091, 1.696], [8.412, 9.453, 9.272], [3.863, 3.26, 1.966], [5.621, 10.147, 3.351], [3.096, 5.272, 5.732], [6.592, 8.515, 6.48], [3.065, 7.943, 8.583], [9.338, 5.958, 4.541], [4.125, 1.902, 10.184], [10.195, 9.017, 4.767], [2.29, 4.667, 8.796], [10.732, 2.65, 4.368]], "O": [[5.079, 4.765, 2.423], [7.235, 8.293, 8.296], [4.298, 0.309, 3.535], [0.047, 9.658, 6.294], [4.46, 0.124, 10.518], [1.186, 1.956, 5.351], [4.474, 8.466, 7.474], [8.428, 2.16, 8.521], [8.572, 8.642, 11.005], [6.596, 4.377, 10.563], [1.437, 0.427, 3.07], [4.782, 4.808, 5.266], [1.99, 6.834, 2.758], [7.811, 1.169, 1.038], [5.547, 9.873, 5.519], [0.509, 3.259, 2.86], [1.938, 10.583, 0.224], [0.371, 8.366, 0.909], [8.153, 8.627, 5.567], [8.206, 10.731, 7.478], [10.135, 6.698, 9.853], [3.829, 8.403, 10.227], [8.885, 3.447, 10.874], [6.608, 1.505, 6.51], [2.39, 9.675, 7.733], [2.756, 7.132, 5.305], [3.695, 3.893, 9.619], [8.804, 5.077, 8.906], [0.22, 5.427, 0.644], [3.325, 2.532, 3.555], [8.458, 5.725, 6.418], [3.148, 6.164, 7.648], [6.489, 7.28, 1.856], [7.218, 3.535, 5.015], [10.119, 4.212, 5.108], [9.466, 10.545, 4.175], [5.367, 2.517, 0.918], [6.388, 4.452, 7.597], [7.538, 3.783, 2.223], [4.634, 8.438, 3.672], [1.142, 8.342, 9.189], [1.96, 4.811, 4.356], [2.986, 1.491, 8.738], [9.203, 7.757, 3.309], [2.771, 9.945, 4.977], [5.206, 9.857, 1.547], [8.479, 6.023, 1.099], [2.974, 2.145, 0.625], [10.385, 7.094, 5.615], [5.124, 10.884, 7.91], [9.157, 1.946, 3.456], [7.439, 5.832, 4.014], [5.982, 2.19, 9.312], [2.757, 9.199, 2.044], [7.217, 10.712, 9.758], [2.195, 6.26, 9.955], [9.864, 8.339, 8.014], [2.641, 3.81, 6.939], [0.464, 0.783, 7.678], [10.078, 10.541, 9.152], [1.071, 3.262, 8.736], [6.032, 6.871, 6.004], [3.232, 0.982, 6.263], [2.614, 4.54, 1.449], [7.577, 9.68, 2.446], [9.406, 1.703, 5.988], [0.678, 8.958, 3.624], [0.397, 5.701, 7.684], [10.16, 10.755, 1.584], [10.412, 5.604, 3.075], [6.955, 0.636, 3.79]], "Ti": [[6.608, 0.755, 8.218], [7.241, 2.891, 0.767], [0.404, 9.718, 8.078], [9.522, 5.154, 10.91], [1.848, 1.985, 7.423], [0.671, 7.124, 10.681], [6.606, 5.044, 5.854], [2.628, 0.915, 4.363], [3.739, 9.766, 0.445], [6.712, 5.431, 2.356], [9.53, 0.988, 7.675], [7.644, 1.814, 5.133], [3.898, 10.289, 6.657]]}}, "structure_relaxed_by_dft": {"cubic_cell_side_angstrom": 11.042, "positions_angstrom": {"Nb": [[8.65, 0.345, 2.486], [7.379, 3.799, 9.026], [2.786, 8.358, 3.879], [8.206, 7.989, 1.706], [9.826, 6.459, 7.768], [1.179, 5.212, 2.529], [0.99, 10.106, 1.702], [8.431, 9.478, 9.297], [3.872, 3.268, 1.978], [5.633, 10.164, 3.361], [3.101, 5.273, 5.743], [6.618, 8.545, 6.504], [3.056, 7.959, 8.598], [9.357, 5.973, 4.563], [4.148, 1.912, 10.209], [10.223, 9.038, 4.78], [2.28, 4.68, 8.816], [10.743, 2.653, 4.395]], "O": [[5.095, 4.776, 2.429], [7.259, 8.31, 8.321], [4.311, 0.307, 3.531], [0.037, 9.709, 6.307], [4.466, 0.125, 10.532], [1.186, 1.95, 5.354], [4.468, 8.478, 7.479], [8.457, 2.174, 8.536], [8.599, 8.673, 11.03], [6.615, 4.39, 10.582], [1.463, 0.422, 3.064], [4.797, 4.821, 5.274], [1.975, 6.837, 2.781], [7.832, 1.181, 1.053], [5.556, 9.883, 5.514], [0.499, 3.275, 2.885], [1.944, 10.6, 0.223], [0.363, 8.377, 0.924], [8.188, 8.65, 5.603], [8.229, 10.748, 7.507], [10.143, 6.73, 9.882], [3.829, 8.417, 10.237], [8.89, 3.469, 10.884], [6.644, 1.502, 6.532], [2.383, 9.671, 7.733], [2.781, 7.14, 5.311], [3.679, 3.9, 9.652], [8.806, 5.105, 8.924], [0.215, 5.435, 0.634], [3.332, 2.539, 3.571], [8.481, 5.733, 6.43], [3.122, 6.172, 7.655], [6.522, 7.299, 1.877], [7.244, 3.54, 5.027], [10.137, 4.226, 5.126], [9.46, 10.557, 4.194], [5.382, 2.548, 0.903], [6.41, 4.472, 7.598], [7.562, 3.8, 2.224], [4.628, 8.452, 3.67], [1.134, 8.377, 9.233], [1.962, 4.826, 4.364], [3.008, 1.5, 8.756], [9.227, 7.782, 3.327], [2.791, 9.966, 4.991], [5.215, 9.865, 1.548], [8.511, 6.051, 1.104], [2.995, 2.147, 0.641], [10.41, 7.115, 5.633], [5.157, 10.883, 7.906], [9.195, 1.938, 3.448], [7.458, 5.845, 4.024], [5.994, 2.201, 9.325], [2.759, 9.189, 2.028], [7.238, 10.748, 9.787], [2.192, 6.284, 9.964], [9.893, 8.363, 8.031], [2.651, 3.81, 6.955], [0.466, 0.8, 7.703], [10.101, 10.566, 9.175], [1.066, 3.27, 8.734], [6.073, 6.901, 6.018], [3.239, 0.97, 6.278], [2.615, 4.542, 1.465], [7.581, 9.696, 2.448], [9.422, 1.7, 5.992], [0.693, 8.99, 3.64], [0.384, 5.716, 7.713], [10.178, 10.739, 1.606], [10.417, 5.608, 3.083], [6.977, 0.636, 3.797]], "Ti": [[6.624, 0.747, 8.24], [7.263, 2.905, 0.769], [0.394, 9.739, 8.094], [9.541, 5.175, 10.925], [1.871, 1.989, 7.437], [0.671, 7.151, 10.7], [6.614, 5.06, 5.859], [2.638, 0.92, 4.372], [3.752, 9.78, 0.441], [6.721, 5.45, 2.357], [9.557, 0.994, 7.689], [7.658, 1.817, 5.138], [3.898, 10.287, 6.651]]}}, "run_times": ["melt and quench on the learned potential PET-MAD-S 1.6 (with VASP's single points, to correct its pressure), 6 runs (102 atoms): 5,474 to 12,684 s each on 4 vCPUs (AMD EPYC).", "r²SCAN+rVV10 relaxation in VASP, 6 runs (102 atoms): 423 to 2,727 s each on 16 vCPUs (AMD EPYC, Intel Xeon).", "r²SCAN response to a field in VASP, 4 runs (102 atoms): 2,527 to 4,565 s each on 16 vCPUs (AMD EPYC).", "r²SCAN+rVV10 force constants in VASP, 4 runs (102 atoms): 610 to 1,502 s each on 16 vCPUs (AMD EPYC, Intel Xeon).", "r²SCAN+rVV10 elastic constants in VASP, 6 runs (102 atoms): 1,098 to 2,103 s each on 16 vCPUs (AMD EPYC, Intel Xeon).", "HSE06 levels in VASP, 4 runs (102 atoms): 354 to 426 s each on 16 vCPUs (AMD EPYC).", "r²SCAN optical spectrum in VASP, 4 runs (102 atoms): 612 to 1,325 s each on 16 vCPUs (AMD EPYC, Intel Xeon)."]}